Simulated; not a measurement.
{"formula": "Ag2Cr2TiS6", "space_group": "P-31m", "property": "magnetic ordering temperature, exchange couplings and magnons", "method": {"name": "r²SCAN fit to collinear orders' energies, with a classical Monte Carlo", "program": "The DFT code and UppASD 6.0.2", "known_error": "On insulators in our tests, it came within a quarter of the measured ordering temperature for 8 of 17, and was mostly too high."}, "notes": ["The couplings are from the energies of collinear orders, with the relaxed crystal held. 13 runs were made, in cells of up to 22 atoms. The k-meshes have 45 to 90 points.", "The magnons are from linear spin-wave theory without anisotropy.", "The Curie–Weiss temperature is much rougher than an ordering temperature, and can have the wrong sign where couplings compete.", "A coupling's neighbours are the number of such pairs that an atom of its first site has, on average.", "With the same couplings, quantum spins S would have mean-field and Curie–Weiss temperatures (S + 1)/S times as large as these classical ones.", "For Cr, Mn, Fe and Ni, r²SCAN's couplings are about 1.2 to 2.2 times too strong (judging by Alaei et al., arXiv:2504.15764). Classical spins order too low, which partly hides that in the temperature.", "The remaining notes are on the crystal's structure and ground state.", "r²SCAN can choose the wrong magnetic order, or give one to a crystal that really has none."], "caution": "The crystal's structure or ground state is in some doubt; see the notes after the results.", "values": {"neel_temperature_K": 37, "mean_field_temperature_K": 63, "curie_weiss_temperature_K": 40, "model_keeps_the_order": true, "magnon_bandwidth_meV": 19, "fastest_magnon_speed_km_per_s": 1.9, "slowest_magnon_speed_km_per_s": 1.3, "mean_spins_with_what_they_induce_μB": {"Cr": 3.0}, "chief_couplings": [{"pair": "Cr–Cr", "distance_Å": 3.49, "neighbours": 3, "spins": "parallel", "J_meV": 4.4}, {"pair": "Cr–Cr", "distance_Å": 6.04, "neighbours": 6, "spins": "parallel", "J_meV": 1.04}, {"pair": "Cr–Cr", "distance_Å": 6.42, "neighbours": 2, "spins": "opposed", "J_meV": -0.23}, {"pair": "Cr–Cr", "distance_Å": 6.97, "neighbours": 3, "spins": "parallel", "J_meV": -2.06}, {"pair": "Cr–Cr", "distance_Å": 7.31, "neighbours": 6, "spins": "opposed", "J_meV": -0.42}]}, "structure": {"cell": {"a": 6.037, "c": 6.423}, "sites": [["Ag", "2c", "1/3", "2/3", 0], ["Cr", "2d", "1/3", "2/3", 0.5], ["Ti", "1b", 0, 0, 0.5], ["S", "6k", 0.3338, 0, 0.2886]], "relaxed_in": "r²SCAN", "starting_structure": "a calculated one from the Alexandria database"}, "ground_state": {"method": "r²SCAN", "program": "dft", "energy_above_hull_meV_per_atom": 24, "magnetic_order": "antiferromagnetic"}, "notes_on_the_results": {"notes": ["They are fitted to E = −Σ J e·e over pairs of unit vectors, so a positive J favours parallel spins. There are 5 couplings, out to 7.3 Å, which take in those of longer bonds. The fit misses the energies by 0.14 meV per spin, where those energies span 15 meV per spin.", "All of one atom's couplings add up to: Cr +16.3 meV. In such a sum each counts as positive where it favours this order. In the model, parallel spins lie 3.0 meV per spin above this order, with the structure held.", "In the model this order is stable against every small turn, so no spiral, canting or other order lies lower.", "The remaining notes are on the crystal's structure and ground state.", "The crystal's relaxation began in space group C2/m with 11 atoms in the primitive cell, and ended within 0.03 Å of the higher symmetry of space group P-31m.", "Without a U, the gap in r²SCAN of a compound with moments on an open d shell can be several times too narrow."]}, "run_times": {"this_property": ["r²SCAN single point, 11 runs (22 atoms, spin-polarised): from 12 s (45 k-points) to 23 s (48 k-points) on 16 vCPUs (AMD EPYC), summing to 2.7 min.", "r²SCAN single point, 2 runs (11 atoms, 90 k-points, spin-polarised): 30 to 40 s each on 4 vCPUs (AMD EPYC).", "UppASD, classical Heisenberg Monte Carlo temperature scan with the model's ground state and spin waves (4 spins and 40 couplings per cell, supercells of some thousands of spins): 16 s on 16 vCPUs (Intel Xeon).", "Together these used 52 vCPU-minutes."]}}